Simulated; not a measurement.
{"formula": "MnIr2", "space_group": "Cm", "property": "magnetic moments under pressure", "method": {"name": "r²SCAN, from cells of slightly less and more volume with the shape and atoms relaxed, at 0 K", "program": "dft", "known_error": "In our tests of r²SCAN on three strongly magnetic metals, the net moment's fall with pressure was within 12% of the measured one in two of them, but three times too small in YFe₂, and in 29 crystals whose d ln m/d ln V was 1 or more, another meta-GGA found no magnetic order in half, and typically differed by a factor of two in the rest."}, "notes": ["r²SCAN can give V, Cr or Mn moments that are too large, or that the real metal lacks, and may then make it far too soft. In one test, on ten metals in which a third or more of the atoms were of those elements and had at least 1 μB, three bulk moduli were 24 to 43% below the measured ones, and the rest within 18%.", "The values leave out spin–orbit coupling.", "The remaining notes are on the crystal's structure and ground state.", "r²SCAN can give a metal moments that are too large, or that the real one lacks, and can choose the wrong order.", "r²SCAN's large moments on Mn made several metals' volumes over 5% too large in our tests."], "caution": "The crystal's structure or ground state is in some doubt; see the notes after the results.", "structure": {"cell": {"a": 9.834, "b": 2.737, "c": 6.424, "beta": 103.56}, "sites": [["Mn", "2a", 0, 0, 0], ["Mn", "2a", 0.3246, 0, 0.6611], ["Ir", "2a", 0.0494, 0, 0.6126], ["Ir", "2a", 0.3836, 0, 0.2775], ["Ir", "2a", 0.6603, 0, 0.3284], ["Ir", "2a", 0.7216, 0, 0.9413]], "relaxed_in": "r²SCAN", "starting_structure": "a calculated one from the Alexandria database"}, "values": {"log_moment_slope_with_log_volume": 0.91, "hydrostatic_bulk_modulus_GPa": 251}, "ground_state": {"method": "r²SCAN", "program": "dft", "energy_above_hull_meV_per_atom": 46, "magnetic_order": "antiferromagnetic"}, "notes_on_the_results": {"notes": ["With 2% less and more volume (steps of 0.02 in ln V), and the shape and atoms relaxed, in the same magnetic order, the pressure changes by +5.27 and −4.79 GPa, which is a bulk modulus of 251 GPa. Each 1% of volume changes a by 0.32%, b by 0.33% and c by 0.35%, and the angles too.", "The integral of the spin density's size, which is 1.39 μB per atom, changes by −1.89% when squeezed and by +1.76% when stretched, so d ln m/d ln V is 0.91.", "The remaining notes are on the crystal's structure and ground state.", "In its magnetic order, a distortion strains the crystal by up to 0.4% and shifts atoms by up to 0.03 Å, which is averaged out in the structure that is given."]}, "run_times": {"this_property": ["r²SCAN relaxation in a fixed cell, 9 runs (12 atoms, 540 k-points, spin-polarised): from 64 s (1 step) to 2.3 min (4 steps) on 16 vCPUs (AMD EPYC), summing to 15 min."]}}